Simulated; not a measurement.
{"formula": "SrGe(PO4)2", "space_group": "C2/m", "property": "refractive index and optical absorption", "method": {"name": "r²SCAN by independent particles, moved to HSE06's gap, without excitons, local fields, phonons or spin–orbit coupling", "program": "dft", "known_error": "In our tests on 54 crystals with direct gaps over 1.2 eV, it missed the refractive index measured below the gap by 3% on average, while Abbe numbers were about a quarter too high, and absorption near the edge was often only half the measured."}, "notes": ["The onsets share the error of HSE06's gap. In our tests on 19 crystals other than halides to which it gave over 6 eV, HSE06 missed the measured gap, mostly an edge of absorption, by 0.65 eV on average, and was usually too narrow.", "Coordinates of k are in the reciprocal axes of the conventional cell.", "The remaining notes are on the crystal's structure and ground state.", "A measured crystal that otherwise matches it is reported with a distortion to a lower symmetry, which the calculated one lacks.", "The gap in r²SCAN is typically 20 to 30% too narrow, by our tests."], "structure": {"cell": {"a": 7.849, "b": 5.091, "c": 7.349, "beta": 94.32}, "sites": [["Sr", "2a", 0, 0, 0], ["Ge", "2c", 0, 0, 0.5], ["P", "4i", 0.3681, 0, 0.7068], ["O", "4i", 0.2319, 0, 0.5476], ["O", "4i", 0.3089, 0, 0.8971], ["O", "8j", 0.0181, 0.252, 0.3131]], "relaxed_in": "r²SCAN", "starting_structure": "a calculated one from the Materials Project"}, "values": {"refractive_index_at_long_wavelengths": 1.65, "electronic_permittivity": 2.74, "refractive_index_at_589_nm": 1.67, "refractive_index_at_589_nm_by_polarisation": {"nearly perpendicular to the bc plane": 1.65, "along b": 1.66, "at 7° from c": 1.69}, "birefringence_at_long_wavelengths": 0.035, "birefringence_at_589_nm": 0.037, "abbe_number": 76, "onset_of_direct_absorption_at_1_per_μm_eV": 7.09, "onset_above_band_gap_eV": 0.63, "onset_of_direct_absorption_at_10_per_μm_eV": 7.65, "direct_absorption_at_589_nm_per_μm": 0, "efficiency_of_an_ideal_solar_cell_0.5_μm_thick_by_direct_absorption_percent": 0.0}, "ground_state": {"method": "r²SCAN", "program": "dft", "energy_above_hull_meV_per_atom": 0, "magnetic_order": "none"}, "notes_on_the_results": {"notes": ["Every transition is moved up by 1.20 eV, which makes the least direct gap 6.64 eV, as in HSE06. The band gap in HSE06 is 6.46 eV, and without phonons nothing is absorbed between the two.", "The transition across r²SCAN's least direct gap, at the zone-boundary point k = (1, 0, 0), is forbidden or nearly so: its Kane energy 2|p|²/m is under 0.01 eV. The first transition at that point whose mean Kane energy is 1 eV or more lies 0.45 eV higher.", "Direct absorption that is under 1 per μm, but can still matter in a thick piece, begins at the least direct gap of 6.64 eV.", "Some polarisation reaches 1 per μm at 7.07 eV, and at 7.62 eV all of them do, a spread of 0.55 eV.", "Up to 14 eV, the mean ε₂, smoothed, has peaks of 1.3 at 8.6 eV, 2.6 at 10.6 eV and 3.8 at 12.9 eV."]}, "run_times": {"this_property": ["HSE06 single point with band energies (12 atoms, 48 k-points, bands at 2 k-points): 22 s on 16 vCPUs (AMD EPYC).", "r²SCAN single point with independent-particle optics, 2 runs (12 atoms, 120 k-points): 10 s (1 k-point for the optics, 27 empty bands) and 4.3 min (39 empty bands) on 4 vCPUs (AMD EPYC).", "Together these used 24 vCPU-minutes."]}}